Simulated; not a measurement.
{"formula": "Ca3SbP", "space_group": "C2/m", "property": "relaxed structure and formation energy", "method": {"name": "r²SCAN+rVV10", "program": "dft"}, "notes": ["A learned potential took the relaxation's first steps, and DFT finished it. No distortion of lower symmetry was looked for, except any that an order of spins or orbitals brings, so the crystal may be unstable against one.", "The values with spin–orbit coupling rest on a further run, with no atom moved. All the others leave it out.", "The hull is built from a list of measured and predicted phases of these elements, in the same method. Most of those were relaxed by a learned potential and then loosely by DFT, which in a few left the potential's cell as it was.", "A label such as Ca1 counts that element's sites, in the structure's order.", "The formation energy is relative to fcc Ca, rhombohedral Sb and black P (measured enthalpies usually start from red P or else from white P, which lies higher).", "Without spin–orbit coupling, a narrow gap in r²SCAN+rVV10 of a compound of Sb, Te, Hg or Tl can be too wide as well as too narrow."], "values": {"formation_energy_eV_per_atom": -1.23, "energy_above_hull_meV_per_atom": 57, "cohesive_energy_eV_per_atom": 3.83, "band_gap_eV": 1.11, "gap_is_direct": true, "least_direct_gap_eV": 1.11, "density_g_per_cm3": 2.98, "volume_Å3_per_atom": 30.46, "magnetic_order": "none", "formation_energy_with_spin_orbit_eV_per_atom": -1.23, "band_gap_with_spin_orbit_eV": 1.09, "least_direct_gap_with_spin_orbit_eV": 1.09, "dimensions_of_bonding": 3, "is_polar": false, "nearest_neighbours_Å": {"Ca–P": 2.86, "Ca–Sb": 3.11}, "neighbours": {"Ca1": "2 P at 2.86 Å and 2 Sb at 3.11 Å [CaP₂Sb₂ tetrahedron, angles 105 to 128°]", "Ca2": "2 P at 2.88 and 2.98 Å and 3 Sb (1 at 3.15, 1 at 3.21 and 1 at 3.54 Å)", "Sb": "8 Ca at 3.11 to 3.54 Å", "P": "6 Ca (2 at 2.86, 2 at 2.88 and 2 at 2.98 Å) [PCa₆ trigonal prism]"}, "shortest_distances_of_other_pairs_Å": {"Ca–Ca": 3.59, "Sb–Sb": 3.98}, "lowest_mixture_of_other_formulas": [{"formula": "Ca5Sb2P", "space_group": "Pnma", "share_of_atoms": 0.448, "formation_energy_eV_per_atom": -1.255, "structure_is_by_analogy": true}, {"formula": "Ca4P3", "space_group": "Pbam", "share_of_atoms": 0.336, "formation_energy_eV_per_atom": -1.353, "structure_is_by_analogy": true}, {"formula": "Ca16Sb11", "space_group": "P-42_1m", "share_of_atoms": 0.216, "formation_energy_eV_per_atom": -1.224, "structure_is_from": "Alexandria"}], "energy_above_that_mixture_meV_per_atom": 51}, "structure": {"cell": {"a": 8.537, "b": 14.49, "c": 5.125, "beta": 106.05}, "sites": [["Ca", "4g", 0, 0.1284, 0], ["Ca", "8j", 0.1695, 0.3708, 0.3559], ["Sb", "4i", 0.3042, 0, 0.1389], ["P", "4h", 0, 0.2153, 0.5]], "relaxed_in": "r²SCAN+rVV10", "before_relaxation": {"source": "a calculated one from the Alexandria database", "space_group": "C2/m", "cell": {"a": 8.587, "b": 14.566, "c": 5.163, "beta": 105.83}, "sites": [["Ca", "4g", 0, 0.1287, 0], ["Ca", "8j", 0.1702, 0.3703, 0.3575], ["Sb", "4i", 0.3052, 0, 0.1384], ["P", "4h", 0, 0.215, 0.5]]}}, "notes_on_the_results": {"notes": ["The crystal lies 57 meV per atom above another structure of this formula, one from Alexandria in space group Pnma. That structure has a formation energy of −1.287 eV per atom and 30.3 Å³ per atom, and is listed with 20 atoms in its primitive cell. On its own mesh of k-points, that structure's gap is 1.5 eV in r²SCAN+rVV10.", "No moments survive from a start with parallel spins.", "The band gap is direct, at Γ. The valence bands are as high at a point near k = (0.06, 0, −0.13), to within 0.01 eV. Here k is in the reciprocal axes of the conventional cell."], "on_the_method": {"known_error": "On compounds with a large volume per atom in our tests, it missed measured formation enthalpies by 0.06 eV per atom and volumes by 1.7% on average. Its competing phases and elements may have used any of our builds. Put on one zero, their energies agreed within 0.13 meV per atom in nine of ten, but about one magnetic run in fifty ended in another state."}}, "run_times": {"relaxation_and_ground_state": ["The learned potential PET-MAD, first guess at the structure, which DFT may not use (10 atoms): 14 s on 4 vCPUs (AMD EPYC).", "r²SCAN+rVV10 single point, 2 runs (10 atoms): 6 s (24 k-points) and 11 s (36 k-points, spin-polarised) on 4 vCPUs (AMD EPYC).", "r²SCAN+rVV10 single point (10 atoms, 160 k-points): 10 s on 16 vCPUs (Intel Xeon).", "r²SCAN+rVV10 relaxation (10 atoms, 36 k-points, 5 steps): 5 s on 16 vCPUs (AMD EPYC).", "r²SCAN+rVV10 single point with band energies (10 atoms, 36 k-points, bands at 93 k-points): 15 s on 16 vCPUs (Intel Xeon).", "r²SCAN+rVV10 single point with band energies, 3 runs (10 atoms, 36 k-points): from 9 s (bands at 10 k-points) to 15 s (bands at 6 k-points) on 4 vCPUs, summing to 33 s.", "r²SCAN+rVV10+SOC single point with band energies (10 atoms, 24 k-points, bands at 13 k-points): 15 s on 16 vCPUs (Intel Xeon).", "Together these used 16 vCPU-minutes."]}}